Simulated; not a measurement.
{"title": "On bare NiO(100), Hacac hands one acac to one Ni atom, while the rest of it bonds to an O atom", "sort": "barrier of a ligand's transfer to an oxide", "process": "A model of a step in thermal atomic layer etching. Materials and reagents are varied systematically, so this pair needn't be a known or workable etch.", "equation": "O* + Hacac → O–H* + acac*", "notation": "A star marks what is bound to the surface. Each gas is the one written molecule, though some would condense or form dimers, as those of Al and Ga do strongly. acac is acetylacetonate.", "surface": "bare NiO(100). The reacting atom is one of the top Ni atoms, chosen for its low coordination. It starts with 5 O as neighbours. Only paths that hand the ligand to that atom were searched.", "series": [{"series": "On oxides, Hacac hands one acac to a metal atom, while the rest of it bonds to an O atom", "what_changes": "the surface", "here": "bare NiO(100)"}, {"series": "On the (100) face of a rock-salt oxide, Hacac hands one acac to a metal atom, while the rest of it bonds to an O atom", "what_changes": "the compound", "here": "NiO"}, {"series": "On bare NiO(100), HL hands one L to one Ni atom, while the rest of it bonds to an O atom", "what_changes": "the ligand L", "here": "acac"}], "method": {"slab": "The slab was cut from the crystal, at r²SCAN+rVV10's lattice, as a stoichiometric and nonpolar one whose ending the learned potential PET-MAD chose. Both its sides were relaxed in r²SCAN+rVV10 before its lowest atoms were held. Its ions start in high spin, in an antiferromagnetic order. The searches for lower electronic states keep that order, and no Hubbard U is used. For this record DFT relaxed all but the 64 held atoms of the slab's 160 (Ni₈₀O₈₀), in a periodic cell of 11.75 by 12.08 Å at 76° (1.38 nm²) that is 27.5 Å high.", "dft": "Plane-wave PAW DFT, with a cutoff of 540 eV (around which the plane waves fade out), the Γ point alone, Gaussian smearing of 0.02 eV and a dipole correction. Each gas is one molecule in a box, at the same cutoff. Structures were converged on r²SCAN+rVV10's own forces, to 0.03 eV/Å unless a doubt says otherwise, by our optimiser, in which a learned potential only chooses the next point. Each energy is then a single point with a search for lower electronic states, magnetic ones included. The values in HSE06-D3(BJ), rev-vdW-DF2, RPBE and ωB97M-V are such single points on r²SCAN+rVV10's structures, and not those methods' own minima or saddles. RPBE has no dispersion term, so can put a state that dispersion binds, as it does a large adsorbed molecule, far too high.", "search": "Paths were searched with the potential PET-MAD (PET-MAD-S 1.6, learned from r²SCAN without spin), with D3(BJ) added. From 16 choices of reacting atoms it relaxed 224 poses with the bonds half made, tried to climb from 32 of them to saddles, and drove the bonds from 20 other starts, and found 41 paths, repeats included. The choices were of these sorts: H goes to a bridging O of the same Ni atom; H goes to a bridging O that isn't bonded to that Ni atom. One of the lowest paths was then tried in DFT. A lower path, or another reaction altogether, may exist. Any barrier between the gas and the path's start wasn't searched for in DFT. That potential was shown Mg in place of Ni, and Zn for the reacting atom.", "warnings": "The optimiser's points go through the program's interface for dynamics, which can warn of a trajectory's energy whenever the search jumps to an unrelated structure. A real change of electronic state at a given structure shows against its single point, and is then listed as a doubt."}, "known_errors": ["This sort of step hasn't been checked against measurements on surfaces.", "A search with twice the effort and another seed led DFT to a highest saddle or a product over 0.1 eV lower in 8 of 28 repeated cases (by up to 1.19 eV), and to another sort of outcome in 3. On bare oxides alone, it found a lower one in 4 of 7. A finer k-mesh changed 14 cases' energies by 0.003 eV on average (0.4% of their mean size), and by at most 0.01.", "Molecules and crystals passed our check of the changes between like cases, against measured or tabulated enthalpies, which include the vibrations that these energies lack. r²SCAN+rVV10's mean errors, with their shares of the enthalpies' mean size, were 0.17 eV (5%) for 19 sublimations of halides, 0.10 eV (9%) for 13 gaseous dimers and adducts, 0.31 eV (33%) for 9 gas reactions that each exchange two to four F for Cl (half of it from InF₃ alone) and 0.33 eV (35%) for 4 reactions that form gaseous acetylacetonates. In the first two groups its values mostly lie above the enthalpies. On r²SCAN+rVV10's structures the four shares were 4, 8, 50 and 52% in HSE06-D3(BJ); 11, 10, 39 and 46% in rev-vdW-DF2; 43, 42, 41 and 53% in RPBE; 4, 5, 35 and 24% in ωB97M-V.", "Energies are electronic ones, extrapolated to no smearing, with no zero-point, thermal or entropy terms and no spin–orbit coupling. They hold for this slab and coverage, and the slab's size wasn't varied for this case."], "reacting_bonds": {"site_and_mechanism": "H goes to a bridging O of the same Ni atom", "bonds_to_form": ["O162–Ni76", "H161–O131"], "bonds_to_break": ["H161–O168"], "bonds_free_to_break_or_stay": ["O131–Ni76"]}, "outcome": "No barrier was found along this path. DFT followed it downhill to the reacted state. It starts 0.29 eV below the reactants apart, with the gas's nearest atom 3.4 Å from one of the surface's. That took a rough scan of the bonds' lengths out of a shallow minimum, which rose by no more than 0.05 eV. The gas can also stay whole, as the adsorbed complex, and the barrier from that is unknown.", "values": [{"quantity": "barrier from the path's start to its end", "definition": "No saddle was found, in r²SCAN+rVV10. The other methods didn't test that.", "eV": {"r²SCAN+rVV10": 0.0}}, {"quantity": "adsorption energy", "definition": "The energy of the adsorbed complex less that of the reactants apart. It's negative where the gas binds, before it reacts. Only places near the reacting sites were searched.", "eV": {"r²SCAN+rVV10": -1.29, "HSE06-D3(BJ)": -1.08, "rev-vdW-DF2": -1.02, "RPBE": 0.33, "ωB97M-V": -1.16}, "agreement": "The slab's 4 methods with dispersion agree on the sign, and span 0.27 eV, or 21% of r²SCAN+rVV10's value. RPBE, without dispersion, has the opposite sign to r²SCAN+rVV10."}, {"quantity": "reaction energy", "definition": "The energy of the path's end less that of the reactants apart. It's negative where the step releases energy. The product is the minimum in which this path ends, and may not be the lowest.", "eV": {"r²SCAN+rVV10": -1.41, "HSE06-D3(BJ)": -1.23, "rev-vdW-DF2": -0.95, "RPBE": 0.67, "ωB97M-V": -1.4}, "agreement": "The slab's 4 methods with dispersion agree on the sign, and span 0.46 eV, or 33% of r²SCAN+rVV10's value. RPBE, without dispersion, has the opposite sign to r²SCAN+rVV10."}], "notes": ["HSE06-D3(BJ)'s values are less sure, since the program warned of the surface before the step, the path's end and the adsorbed complex (dispersion reference change).", "D3's coefficients for Ni switch near these structures, by a step of about 0.08 eV for each such atom, so HSE06-D3(BJ)'s values, and any that build on them, are less sure."], "states": {"about": "All of these are r²SCAN+rVV10's, unless a key names another method. An atom's number is its place in the cell, and a bonded neighbour is any atom within about 1.3 times the sum of the covalent radii, which at a saddle can be a mere contact. Energies count from the surface before the step, with any arriving gas far away. Stiff vibrations are the harmonic ones above 1300 cm⁻¹, of the atoms around the reacting bonds alone. Atoms' moments are Hirshfeld's. A slab's gap and edges are those of the whole thin slab at its k-points, surface states and underside included, so they aren't the material's own. Where a molecule has no bound empty level, its LUMO is a state of its box. The dipole is the whole cell's, and is positive where its positive end is on top.", "in_order": [{"state": "the surface before the step", "is": "a minimum", "lengths_Å": {"O131–Ni76": 2.07}, "bonded_neighbours_Å": {"Ni76": "O123 2.05, O131 2.07, O142 2.07, O138 2.08, O139 2.08", "O131": "Ni52 2.05, Ni66 2.07, Ni76 2.07, Ni53 2.08, Ni54 2.08"}, "bader_charges_e": {"Ni76": 1.24, "O131": -1.25}, "moments_muB": {"cell": 0.0, "Ni76": -1.6}, "gap_eV": {"r²SCAN+rVV10": 1.92, "HSE06-D3(BJ)": 3.71}, "band_edges_from_the_vacuum_eV": {"r²SCAN+rVV10": {"highest_filled": -4.81, "lowest_empty": -2.89}, "HSE06-D3(BJ)": {"highest_filled": -5.58, "lowest_empty": -1.87}}, "dipole_e_Å": 0.0}, {"state": "the arriving gas", "is": "a molecule of C₅H₈O₂", "lengths_Å": {"H161–O168": 1.03}, "stiff_vibrations_per_cm": [1336, 1555, 1634, 2607], "bonded_neighbours_Å": {"H161": "O168 1.03", "O162": "C163 1.25", "O168": "H161 1.03, C166 1.31"}, "bader_charges_e": {"H161": 0.64, "O162": -1.2, "O168": -1.2}, "homo_lumo_gap_eV": {"r²SCAN+rVV10": 4.08, "HSE06-D3(BJ)": 4.96}}, {"state": "the adsorbed complex", "is": "a minimum off the path, the lowest that was found with the gas whole, which may lie at another site", "energy_eV": -1.29, "lengths_Å": {"H161–O168": 1.04, "O162–Ni53": 2.15, "O168–Ni66": 2.22}, "stiff_vibrations_per_cm": [1484, 1565, 2499], "bonded_neighbours_Å": {"Ni53": "O130 2.09, O134 2.10, O131 2.10, O117 2.11, O135 2.11, O162 2.15", "Ni66": "O118 2.08, O138 2.09, O132 2.09, O131 2.09, O135 2.11", "H161": "O168 1.04", "O162": "C163 1.27, Ni53 2.15", "O168": "H161 1.04, C166 1.33"}, "bader_charges_e": {"Ni53": 1.29, "Ni66": 1.27, "H161": 0.65, "O162": -1.22, "O168": -1.21, "sum over the atoms from the gas": 0.0}, "moments_muB": {"cell": 0.0, "Ni76": -1.6}, "gap_eV": {"r²SCAN+rVV10": 1.37, "HSE06-D3(BJ)": 2.58}, "dipole_e_Å": 0.56, "other_bonds_since_the_reactants": "Ni53–O162 formed"}, {"state": "the path's start", "is": "no minimum, but the point from which DFT's free relaxation began, as the potential's search placed it", "energy_eV": -0.29, "lengths_Å": {"O162–Ni76": 3.38, "H161–O131": 3.64, "H161–O168": 1.02, "O131–Ni76": 2.08}}, {"state": "the path's end", "is": "a minimum", "energy_eV": -1.41, "lengths_Å": {"O162–Ni76": 2.12, "H161–O131": 1.0, "H161–O168": 1.68, "O131–Ni76": 2.1}, "stiff_vibrations_per_cm": [1470, 1556, 3088], "bonded_neighbours_Å": {"Ni76": "O139 2.04, O131 2.10, O138 2.11, O162 2.12, O142 2.13, O123 2.13", "O131": "H161 1.00, Ni76 2.10, Ni66 2.12, Ni52 2.14, Ni53 2.18", "H161": "O131 1.00", "O162": "C163 1.26, Ni76 2.12", "O168": "C166 1.27, Ni53 2.18"}, "bader_charges_e": {"Ni76": 1.3, "O131": -1.3, "H161": 0.64, "O162": -1.24, "O168": -1.24, "sum over the atoms from the gas": -0.07}, "moments_muB": {"cell": 0.0, "Ni76": -1.6}, "gap_eV": {"r²SCAN+rVV10": 1.92, "HSE06-D3(BJ)": 3.75}, "dipole_e_Å": 0.08, "other_bonds_since_the_reactants": "Ni53–O168 and Ni54–C165 formed"}]}, "structures": {"about": "Positions in Å of the reacting groups and the atoms that hold them, with the vacuum along +z. The minima and saddles are r²SCAN+rVV10's. The slab is periodic in its plane, so two bonded atoms may be printed a cell apart.", "the path's start": "Ni52 2.94 5.83 12.22; Ni53 1.47 4.35 14.26; Ni54 4.41 4.35 14.26; Ni66 1.47 7.27 14.26; Ni76 4.42 7.28 14.28; O123 4.41 7.30 12.21; O131 2.94 5.82 14.27; O138 2.94 8.75 14.27; O139 5.88 8.75 14.25; O142 5.88 5.81 14.27; H161 3.76 6.86 17.66; O162 5.09 7.61 17.57; C163 5.73 7.03 18.48; C164 7.14 7.46 18.78; C165 5.15 5.98 19.25; C166 3.86 5.59 19.01; C167 3.15 4.53 19.77; O168 3.13 6.16 18.07; H169 7.83 6.62 18.65; H170 7.22 7.77 19.82; H171 7.44 8.28 18.13; H172 5.72 5.50 20.03; H173 2.28 4.96 20.28; H174 3.81 4.07 20.51; H175 2.78 3.77 19.08", "the path's end": "Ni52 2.94 5.82 12.19; Ni53 1.42 4.30 14.33; Ni54 4.48 4.29 14.37; Ni66 1.41 7.36 14.23; Ni76 4.45 7.33 14.37; O123 4.39 7.29 12.24; O131 2.92 5.88 14.32; O138 2.92 8.77 14.26; O139 5.90 8.76 14.26; O142 5.92 5.80 14.22; H161 2.77 5.80 15.31; O162 4.19 6.80 16.41; C163 4.87 5.79 16.73; C164 6.29 6.00 17.20; C165 4.39 4.44 16.72; C166 3.03 4.00 16.73; C167 2.75 2.61 17.22; O168 2.05 4.71 16.37; H169 6.95 5.18 16.92; H170 6.29 6.07 18.29; H171 6.67 6.95 16.81; H172 5.11 3.70 17.07; H173 2.65 2.64 18.31; H174 3.56 1.92 16.99; H175 1.81 2.25 16.81"}, "run_times": ["search for a molecule's low forms with the learned potential OrbMol-v2 (15 atoms): 105 s on 8 vCPUs (AMD EPYC).", "search for the step's paths with the learned potential PET-MAD and D3(BJ) (175 atoms): 4,541 s on 16 vCPUs (AMD EPYC).", "r²SCAN+rVV10 relaxation, with the learned potential PET-MAD choosing the steps, 9 runs (160 to 175 atoms): 346 to 1,926 s each on 16 vCPUs (AMD EPYC, Intel Xeon).", "r²SCAN+rVV10 single point, with a search for lower electronic states, 11 runs (160 to 175 atoms): 180 to 661 s each on 16 vCPUs (AMD EPYC, Intel Xeon).", "r²SCAN+rVV10 relaxation of a molecule in the DFT code, with the learned potential PET-MAD choosing the steps (15 atoms): 26 s on 8 vCPUs (AMD EPYC).", "r²SCAN+rVV10 single point of a molecule in the DFT code, with a search for lower electronic states, 2 runs (15 atoms): 35 to 48 s each on 8 vCPUs (AMD EPYC).", "r²SCAN+rVV10 search for saddles and their ends in the DFT code, with the learned potential PET-MAD choosing the steps (175 atoms): 2,390 s on 16 vCPUs (Intel Xeon).", "rev-vdW-DF2 single point of a molecule in the DFT code, with a search for lower electronic states, 2 runs (15 atoms): 24 to 30 s each on 8 vCPUs (AMD EPYC).", "RPBE single point of a molecule in the DFT code, with a search for lower electronic states, 2 runs (15 atoms): 13 to 18 s each on 8 vCPUs (AMD EPYC).", "HSE06-D3(BJ) single point of a molecule in the DFT code, with a search for lower electronic states (15 atoms): 35 s on 8 vCPUs (AMD EPYC).", "ωB97M-V single point of a molecule in the DFT code, with a search for lower electronic states (15 atoms): 82 s on 8 vCPUs (AMD EPYC).", "rev-vdW-DF2 single point, with a search for lower electronic states, 3 runs (160 to 175 atoms): 80 to 127 s each on 16 vCPUs (AMD EPYC).", "RPBE single point, with a search for lower electronic states, 3 runs (160 to 175 atoms): 66 to 106 s each on 16 vCPUs (AMD EPYC).", "HSE06-D3(BJ) single point, with a search for lower electronic states (160 atoms): 35 s on one H100.", "ωB97M-V single point, with a search for lower electronic states (160 atoms): 72 s on one H100.", "rev-vdW-DF2 single points on 2 structures in the DFT code, with a search for lower electronic states (175 atoms): 451 s on 16 vCPUs (Intel Xeon).", "RPBE single points on 2 structures in the DFT code, with a search for lower electronic states (175 atoms): 294 s on 16 vCPUs (Intel Xeon).", "HSE06-D3(BJ) single points on 2 structures in the DFT code, with a search for lower electronic states (175 atoms): 70 s on one H100.", "ωB97M-V single points on 2 structures in the DFT code, with a search for lower electronic states (175 atoms): 189 s on one H100.", "r²SCAN+rVV10 force constants by finite differences in the DFT code, 3 runs (160 to 175 atoms): 1,878 to 4,192 s each on 16 vCPUs (AMD EPYC, Intel Xeon, Intel Xeon 6975P-C).", "r²SCAN+rVV10 force constants by finite differences in the DFT code (15 atoms): 125 s on 8 vCPUs (AMD EPYC).", "search for low forms with the learned potential PET-MAD and D3(BJ), 4 runs (161 to 175 atoms): 1,898 to 3,890 s each on 16 vCPUs (AMD EPYC).", "search for low forms with the learned potential PET-MAD and D3(BJ) (160 atoms): 2,071 s on 32 vCPUs (AMD EPYC).", "HSE06-D3(BJ) single point, with a search for lower electronic states, 2 runs (160 to 175 atoms): 31 to 32 s each on one H200.", "ωB97M-V single point, with a search for lower electronic states, 2 runs (160 to 175 atoms): 80 to 100 s each on one H200.", "anneals by molecular dynamics, and relaxations with a learned potential, and not DFT (175 atoms): 120 s on one shared H100.", "r²SCAN+rVV10 relaxation of a molecule in the DFT code, with the learned potential OrbMol-v2 choosing the steps (15 atoms): 28 s on 16 vCPUs (AMD EPYC).", "HSE06-D3(BJ) single point of a molecule in the DFT code, with a search for lower electronic states (15 atoms): 13 s on one H200.", "ωB97M-V single point of a molecule in the DFT code, with a search for lower electronic states (15 atoms): 21 s on one H200."]}